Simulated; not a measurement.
{"formula": "Ca5Ga6O14", "space_group": "Cmc2_1", "property": "band gap under pressure", "method": {"name": "r²SCAN, from cells of slightly less and more volume with the shape and atoms relaxed, at 0 K", "program": "dft", "known_error": "In our tests of r²SCAN on nine mostly stiff crystals without moments, the gap's dE/d ln V was on average 1.0 eV from the measured one and its dE/dP 7 meV per GPa, though a soft crystal's error per GPa can be many times that."}, "notes": ["The remaining notes are on the crystal's structure and ground state.", "The gap in r²SCAN is typically 20 to 30% too narrow, by our tests."], "structure": {"cell": {"a": 11.49, "b": 11.269, "c": 10.473}, "sites": [["Ca", "4a", 0, 0.0268, 0], ["Ca", "8b", 0.1427, 0.316, 0.0452], ["Ca", "8b", 0.1586, 0.3999, 0.4974], ["Ga", "4a", 0, 0.1997, 0.3049], ["Ga", "4a", 0, 0.4997, 0.2799], ["Ga", "8b", 0.1437, 0.1453, 0.7371], ["Ga", "8b", 0.244, 0.097, 0.2687], ["O", "4a", 0, 0.1129, 0.6723], ["O", "4a", 0, 0.2005, 0.1314], ["O", "4a", 0, 0.3534, 0.3672], ["O", "4a", 0, 0.4884, 0.1082], ["O", "8b", 0.1253, 0.1245, 0.3794], ["O", "8b", 0.1263, 0.4342, 0.8665], ["O", "8b", 0.1608, 0.1494, 0.9096], ["O", "8b", 0.2138, 0.2781, 0.6626], ["O", "8b", 0.2346, 0.028, 0.654]], "relaxed_in": "r²SCAN", "starting_structure": "a calculated one from the Materials Project"}, "values": {"gap_slope_with_pressure_meV_per_GPa": 32.9, "gap_slope_with_log_volume_eV": -3.49, "least_direct_gap_slope_with_log_volume_eV": -3.49, "hydrostatic_bulk_modulus_GPa": 106}, "ground_state": {"method": "r²SCAN", "program": "dft", "energy_above_hull_meV_per_atom": 2, "band_gap_eV": 3.83, "magnetic_order": "none"}, "notes_on_the_results": {"notes": ["With 2% less and more volume (steps of 0.02 in ln V), and the shape and atoms relaxed, the pressure changes by +2.20 and −2.04 GPa, which is a bulk modulus of 106 GPa. Each 1% of volume changes a by 0.33%, b by 0.33% and c by 0.34%.", "The r²SCAN gap changes by +69 meV when squeezed and by −71 meV when stretched, so dE/d ln V is −3.49 eV and dE/dP is 32.9 meV per GPa.", "The gap stays direct, so the least direct gap has nearly the same slope."]}, "run_times": {"this_property": ["r²SCAN relaxation in a fixed cell, 6 runs (50 atoms, 72 k-points): from 61 s (3 steps) to 82 s (4 steps) on 16 vCPUs (AMD EPYC), summing to 7.2 min.", "r²SCAN single point with band energies, 3 runs (50 atoms, 16 k-points, bands at 12 k-points): 20 to 28 s each on 16 vCPUs (AMD EPYC), summing to 69 s.", "Together these used 2.2 vCPU-hours."]}}